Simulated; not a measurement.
{"formula": "FeAl6Ge2", "space_group": "P-62m", "property": "electron–phonon coupling and superconductivity", "method": {"name": "An attempt at harmonic phonons and their coupling to the electrons by linear response in r²SCAN, without spin–orbit coupling", "program": "dft", "known_error": "In our tests, several metals that have been made had an imaginary phonon in PBEsol, and of the 48 that didn't, three had one in r²SCAN."}, "notes": ["The run wasn't on the structure given, but on the one to which it relaxes again in r²SCAN without moments.", "The remaining notes are on the crystal's structure and ground state.", "r²SCAN puts the magnetic metals Cr, Fe and Co too low in energy beside many of their compounds, so one that has been made can seem unstable, most of all where that element is among its competing phases.", "r²SCAN can give a metal moments that are too large, or that the real one lacks, and can choose the wrong order."], "caution": "The crystal's structure or ground state is in some doubt; see the notes after the results.", "values": {"electron_phonon_coupling_lambda": null, "superconducting_temperature_K": null}, "structure": {"cell": {"a": 6.725, "c": 3.629}, "sites": [["Fe", "1a", 0, 0, 0], ["Al", "3f", 0.3671, 0, 0], ["Al", "3g", 0.7527, 0, 0.5], ["Ge", "2d", "1/3", "2/3", 0.5]], "relaxed_in": "r²SCAN", "starting_structure": "a calculated one from the Alexandria database"}, "ground_state": {"method": "r²SCAN", "program": "dft", "energy_above_hull_meV_per_atom": 81, "magnetic_order": "antiferromagnetic", "kind_of_order_is_decided_in_this_method": false}, "notes_on_the_results": {"notes": ["No value is given. The ground state has moments, which a run in PBEsol didn't keep, and this calculation is of the crystal without them.", "In r²SCAN it has an imaginary harmonic phonon, of 9.5i meV at q = (0, 0, 0.5) in the reciprocal axes of the cell that is given. The crystal may distort, or be held by its atoms' own motion, or the functional may be wrong. In that phonon, Al has 57% of the atoms' mean square displacement and Fe 43%. That displacement is 57% in the plane of a and b and 43% along c. Of the mean square motion between Al and its nearest neighbours (Fe and Ge), 12% is along the bonds and the rest across them.", "The remaining notes are on the crystal's structure and ground state.", "The magnetic order is undecided, since the lowest states are too close to rank with confidence."]}, "run_times": {"this_property": ["r²SCAN single point, 2 runs (9 atoms): 8 s (112 k-points) and 14 s (896 k-points) on 4 vCPUs (Intel Xeon).", "r²SCAN relaxation (9 atoms, 360 k-points, 6 steps): 26 s on 4 vCPUs (Intel Xeon).", "r²SCAN DFPT electron–phonon coupling with its ground state, Boltzmann resistivity and Eliashberg equations, stopped early after an imaginary phonon (9 atoms, 128 k-points, 16-point q-mesh): 73 s on 16 vCPUs (AMD EPYC).", "Together these used 23 vCPU-minutes."]}}